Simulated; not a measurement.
{"formula": "CdO", "space_group": "Fm-3m", "property": "the optical frequencies, with the atoms that move in each", "method": {"name": "lattice dynamics at Γ, starting from the crystal as relaxed in AM05", "program": "VASP 6.6.1", "run_in": "AM05", "as_run": ["VASP calculated the vibrations at Γ from displacements in AM05, for the relaxed crystal."], "in_general": "The harmonic frequencies at the zone centre of the primitive cell are calculated in the ground state's own method and magnetic order, for a metal or an insulator. They leave out the longitudinal shift, anharmonicity and the rest of the zone, so they can't show that a crystal is stable. Against 15 or more crystals' measurements, r²SCAN's and HSE06's highest frequency was typically 2 or 3% off, more if soft. Our DFT code gives the force constants, or VASP the forces on displaced atoms, from which our own scripts take them. The scripts impose the crystal's symmetry and the acoustic sum rule, and find the modes."}, "notes": ["VASP calculated the vibrations at Γ from displacements in AM05, for the relaxed crystal."], "structure": {"cell": {"a": 4.695}, "sites": [["Cd", "4a", 0, 0, 0], ["O", "4b", 0.5, 0.5, 0.5]], "relaxed_in": "AM05", "starting_structure": "a measured one from the Crystallography Open Database"}, "values": {"lowest_optical_vibration_at_Γ_in_cm⁻¹": 246, "highest_vibration_at_Γ_without_the_longitudinal_shift_in_cm⁻¹": 246}, "notes_on_the_results": {"notes": ["Optical vibrations at Γ in cm⁻¹: 246 (×3). Its kinetic energy is 88% O and 12% Cd.", "Each element's frequency in cm⁻¹, if one of its atoms moved in every primitive cell, all in step, with the other atoms held, as a root mean square over sites and directions: Cd 87 and O 230. That leaves out the forces between an atom and its own copies, the nearest 3.3 Å away, so an atom that moved alone could be far faster. The root mean square of all the frequencies at Γ, with the three acoustic ones as zero, is 174 cm⁻¹."]}, "run_times": {"this_calculation": ["VASP, AM05 forces in one displaced cell for Γ phonons, 2 runs (2 atoms, 20×20×20 k-mesh): 32 to 34 s each on 16 vCPUs (AMD EPYC)."]}}